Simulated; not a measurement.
{"formula": "Ca4As2O", "space_group": "I4/mmm", "property": "large polarons", "method": {"name": "r²SCAN, by Fröhlich's model and Feynman's solution of it, from the band masses, the Born charges and the vibrations at Γ", "program": "dft", "known_error": "In our tests on six simple semiconductors and halides, the electrons' coupling lay within 20% of the value that follows from measurements in five (listed by Devreese, arXiv:cond-mat/0004497) and was half of it in CuCl (whose measured phonon we took from memory), and holes, edges of d or f bands and compounds of Pb, Bi or Po weren't tested."}, "notes": ["Spin–orbit coupling is left out. Where the edge is made of the p, d or f levels of As, it can change a mass severalfold, and the other values change with the mass.", "Masses are in electron masses, at the polar phonons' energy from each band edge, and α is the Fröhlich coupling. The model leaves out short-range forces, which can trap a carrier whatever its α.", "Here k is in the reciprocal vectors of the cell that is given.", "The remaining notes are on the crystal's structure and ground state.", "The gap in r²SCAN is typically 20 to 30% too narrow, by our tests."], "structure": {"cell": {"a": 4.535, "c": 15.385}, "sites": [["Ca", "4c", 0, 0.5, 0], ["Ca", "4e", 0, 0, 0.1713], ["As", "4e", 0, 0, 0.363], ["O", "2a", 0, 0, 0]], "relaxed_in": "r²SCAN", "starting_structure": "a calculated one from the Materials Project"}, "values": {"electron_frohlich_coupling": 1.24, "electron_polaron_binding_meV": 40, "electron_polaron_mass_m_e": 0.39, "hole_frohlich_coupling": 1.71, "hole_polaron_binding_meV": 56, "hole_polaron_mass_m_e": 0.95, "mean_longitudinal_polar_phonon_meV": 32}, "ground_state": {"method": "r²SCAN", "program": "dft", "energy_above_hull_meV_per_atom": 0, "magnetic_order": "none"}, "notes_on_the_results": {"notes": ["ε∞ is 6.93 and ε₀ is 23.2, and 1/ε∞ − 1/ε₀, as a mean over directions, is 0.101. The longitudinal polar modes that screen most lie between 20 and 58 meV.", "Electrons, at the zone-boundary point k = (0, 0, 1): the conductivity mass is 0.30, and α uses ⟨√m⟩² = 0.33. Summed over the polar modes, α is 1.24, and with a mean phonon of 32 meV the length √(ħ/2mω) is 18.9 Å. The polaron is bound by 40.4 meV, and its mass is 0.39. With the band's anisotropy, the coupling is taken to add to the polaron's mass as α = 1.40 would in a round band. By direction and band, the masses run from about 0.22 to 0.99 or more, so one mass stands for them only roughly.", "Holes, at Γ: the conductivity mass is 0.63, and α uses ⟨√m⟩² = 0.65, over 3 bands. Summed over the polar modes, α is 1.71, and with a mean phonon of 32 meV the length √(ħ/2mω) is 13.6 Å. The polaron is bound by 55.8 meV, and its mass is 0.95. With the band's anisotropy, the coupling is taken to add to the polaron's mass as α = 2.11 would in a round band. The bands' mixing, which is left out, would make the polaron heavier. By direction and band, the masses run from about 0.15 to 1.5 or more, so one mass stands for them only roughly."]}, "run_times": {"this_property": ["r²SCAN DFPT Γ-point phonons, permittivity and Born charges with their ground state (7 atoms, 100 k-points, 240-point k-mesh for the field's response in a reduced basis): 3.4 min on 16 vCPUs (Intel Xeon).", "r²SCAN single point with band energies, 2 runs (7 atoms, 75 k-points, bands at 49 k-points): 4 s each on 4 vCPUs (AMD EPYC).", "Together these used 54 vCPU-minutes."]}}